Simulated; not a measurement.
{"formula": "CaGeF6", "space_group": "R-3", "property": "band gap under pressure", "method": {"name": "r²SCAN, from cells of slightly less and more volume with the shape and atoms relaxed, at 0 K", "program": "dft", "known_error": "In our tests of r²SCAN on nine mostly stiff crystals without moments, the gap's dE/d ln V was on average 1.0 eV from the measured one and its dE/dP 7 meV per GPa, though a soft crystal's error per GPa can be many times that."}, "notes": ["The remaining notes are on the crystal's structure and ground state.", "The gap of a halide in r²SCAN is typically 25 to 35% too narrow, by our tests."], "caution": "Some of these results are doubtful; see the notes after them.", "structure": {"cell": {"a": 5.293, "c": 14.172}, "sites": [["Ca", "3a", 0, 0, 0], ["Ge", "3b", 0, 0, 0.5], ["F", "18f", 0.0433, 0.4044, 0.2402]], "relaxed_in": "r²SCAN", "starting_structure": "a calculated one, made by putting other elements into a structure from the Materials Project or the Crystallography Open Database and relaxing it with the learned potential PET-OMat"}, "values": {"gap_slope_with_pressure_meV_per_GPa": -4.4, "gap_slope_with_log_volume_eV": 0.04, "least_direct_gap_slope_with_log_volume_eV": -1.26, "hydrostatic_bulk_modulus_GPa": 8.8}, "ground_state": {"method": "r²SCAN", "program": "dft", "energy_above_hull_meV_per_atom": 0, "band_gap_eV": 7.48, "magnetic_order": "none"}, "notes_on_the_results": {"notes": ["With 2% less and more volume (steps of 0.02 in ln V), and the shape and atoms relaxed, the pressure changes by +0.19 and −0.16 GPa, which is a bulk modulus of 8.8 GPa. Each 1% of volume changes a by 0.56% and c by −0.13%.", "The r²SCAN gap changes by −1 meV when squeezed and by +1 meV when stretched, so dE/d ln V is 0.04 eV and dE/dP is −4.4 meV per GPa.", "The least direct gap changes by +24 meV when squeezed and by −26 meV when stretched, so its dE/d ln V is −1.26 eV and its dE/dP is 143.2 meV per GPa.", "A slope of under 1 eV in the volume is within the method's error, so even its sign is unsure."]}, "run_times": {"this_property": ["r²SCAN relaxation in a fixed cell, 5 runs (8 atoms, 7×7×7 k-mesh): from 7 s (1 step) to 10 s (4 steps) on 16 vCPUs (AMD EPYC), summing to 41 s.", "r²SCAN single point with band energies, 3 runs (8 atoms, 98 k-points, bands at 51 k-points): 8 to 10 s each on 4 vCPUs (AMD EPYC), summing to 26 s.", "Together these used 13 vCPU-minutes."]}}